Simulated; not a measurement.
{"formula": "Sc6Ge2SiSe3", "space_group": "C2/m", "property": "plasma frequency and Fermi velocity", "method": {"name": "r²SCAN", "program": "The DFT code and BoltzTraP2 26.3.1", "known_error": "In our tests on 28 metals, its plasma frequencies missed the measured ones by 13% in the median and were mostly too high, most of all in the magnets Fe and FeSn, at 1.7 and 2.6 times the measured."}, "notes": ["BoltzTraP2 interpolated the bands from 5538 irreducible k-points. The sums over the Fermi surface are at 300 K, without spin–orbit coupling. The plasma frequency is Drude's, unscreened. All electrons are taken to have one mean free path λ, which isn't calculated. Correlations that make electrons heavier are left out."], "values": {"plasma_frequency_eV": 2.45, "rms_fermi_velocity_1e5_m_per_s": 5.54, "resistivity_times_mean_free_path_1e-16_ohm_m2": 47.1, "lowest_plasma_frequency_eV": 2.22, "highest_plasma_frequency_eV": 2.6, "resistivity_times_mean_free_path_along_best_axis_1e-16_ohm_m2": 41.8, "resistivity_times_mean_free_path_along_worst_axis_1e-16_ohm_m2": 55.3}, "structure": {"cell": {"a": 17.03, "b": 3.869, "c": 7.822, "beta": 104.34}, "sites": [["Sc", "4i", 0.1631, 0, 0.0901], ["Sc", "4i", 0.1695, 0, 0.5757], ["Sc", "4i", 0.4973, 0, 0.7586], ["Ge", "4i", 0.3335, 0, 0.667], ["Si", "2a", 0, 0, 0], ["Se", "2c", 0, 0, 0.5], ["Se", "4i", 0.3332, 0, 0.1667]], "relaxed_in": "r²SCAN", "starting_structure": "a calculated one from the Alexandria database"}, "ground_state": {"method": "r²SCAN", "program": "dft", "energy_above_hull_meV_per_atom": 32, "magnetic_order": "none"}, "notes_on_the_results": {"notes": ["The plasma frequency is 2.60 eV at 17° from [101], 2.50 along b and 2.22 at 25° from [10−1], with a root mean square of 2.45. On their own k-mesh, these sums have 0.16 states per eV and atom at the Fermi level.", "The resistivity times λ is 41.8 × 10⁻¹⁶ Ω m² at 14° from [101], 46.0 along b and 55.3 at 26° from c, with a harmonic mean of 47.1."]}, "run_times": {"this_property": ["r²SCAN single point with band energies, 12 runs (12 atoms, 200 k-points): from 11 s (bands at 86 k-points) to 59 s (bands at 1,846 k-points) on 16 vCPUs (AMD EPYC), summing to 6.2 min.", "BoltzTraP2, band interpolation and Boltzmann transport, 4 runs (12 atoms, 7 bands): from 4 s (86 irreducible k-points) to 18 s (1,897 irreducible k-points) on 4 vCPUs (Intel Xeon), summing to 33 s.", "BoltzTraP2, band interpolation and Boltzmann transport (12 atoms, 7 bands, 5,538 irreducible k-points): 79 s on 32 vCPUs (Intel Xeon).", "Together these used 2.4 vCPU-hours."]}}